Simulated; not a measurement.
{"formula": "MnAu4", "space_group": "I4/m", "property": "surface energy and work function", "of": {"face": "(1 0 1)", "terminations": ["Au, with Au at 0.70 Å, Au at 1.36 Å and Mn at 2.06 Å beneath it as cut", "Au, with Mn at 0.70 Å beneath it as cut"]}, "method": {"name": "r²SCAN on a slab", "program": "dft", "known_error": "In our r²SCAN tests on four faces of Fe and Ni, work functions were 0.25 to 1.0 eV too low, and Fe's mean surface energy matched measurement; other magnets' are untested."}, "notes": ["The slab was started in the crystal's magnetic order, and no other was tried at the face.", "The surface stress is rough: in our test on one face of a metal, it went from 0.8 to 1.9 N/m with the mesh and the thickness.", "The moments are sizes, for each element's outermost atoms, however deep those lie. Each is within a sphere whose radius is about 0.4 of its atom's shortest bond, so a change in that bond at the face changes the value by that alone.", "The cut breaks 32.1 Au–Au (2.85 to 2.91 Å) and 20.0 Mn–Au (2.86 to 2.92 Å) bonds per nm², for the two new faces together.", "The slab's two sides differ, so its energy and stress are their means, and any pair of numbers is in the order of the terminations.", "The slab is bare and stoichiometric. A learned potential (PET-OMat) chose its cut and starting positions, from which r²SCAN relaxed it, with its middle held. A reconstruction may have been missed, and no other thickness was tried.", "The values leave out spin–orbit coupling.", "The remaining notes are on the crystal's structure and ground state.", "r²SCAN can give a metal moments that are too large, or that the real one lacks, and can choose the wrong order."], "structure": {"cell": {"a": 6.517, "c": 4.015}, "sites": [["Mn", "2a", 0, 0, 0], ["Au", "8h", 0.2044, 0.3982, 0]], "relaxed_in": "r²SCAN", "starting_structure": "a calculated one from the Materials Project", "slab": {"atoms": 20, "thickness_A": 13.7, "surface_cell": {"a": 5.03, "b": 5.03, "gamma": 80.8}}}, "values": {"mean_surface_energy_J_per_m2": 1.25, "work_function_eV": [4.91, 4.63], "mean_tensile_surface_stress_averaged_over_directions_N_per_m": 1.2, "outer_atoms_move_out_from_slab_middle_A": [{"Au": -0.23}, {"Au": -0.16}], "moment_within_spheres_of_topmost_atoms_μB": [{"Mn": 4.31}, {"Mn": 4.37}], "their_moment_within_spheres_in_the_crystal_μB": [{"Mn": 4.29}, {"Mn": 4.29}]}, "ground_state": {"method": "r²SCAN", "program": "dft", "energy_above_hull_meV_per_atom": 0, "magnetic_order": "ferromagnetic"}, "notes_on_the_results": {"notes": ["Another cut of this face gives 1.21 J/m², as the mean of its two sides.", "Another cut of this face gives 1.28 J/m²."]}, "run_times": {"this_property": ["The learned potential PET-OMat, first guess at the structure, which DFT may not use (5 atoms): 7 s on 4 vCPUs (AMD EPYC).", "The learned potential PET-OMat, screening and relaxations of candidate slabs, 3 runs (at most 96 atoms): from 26 s (1 face) to 89 s (15 faces) on 16 vCPUs, summing to 2.6 min.", "r²SCAN relaxation in a fixed cell, 5 runs (spin-polarised, cell with vacuum, 4 steps): from 30 s (15 atoms, 81 k-points) to 4.6 min (20 atoms, 64 k-points) on 16 vCPUs (AMD EPYC), summing to 9.7 min.", "r²SCAN single point, 8 runs (spin-polarised): from 43 s (5 atoms, 2,464 k-points) to 2.5 min (20 atoms, 121 k-points, cell with vacuum) on 16 vCPUs (AMD EPYC), summing to 12 min.", "Together these used 6.4 vCPU-hours.", "These runs were for 5 cuts of its faces together."]}}